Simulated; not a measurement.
{"material": "amorphous Ta₇₇Ge₁₃Bi₁₀ oxide", "family": "optical oxide films and glasses", "design": {"base": "Ta", "second": "Bi", "second_percent": 10, "third": "Ge", "third_percent": 13, "fourth": null, "fourth_percent": 0}, "nominal_atomic_percent": {"Bi": 3.0, "Ge": 3.9, "O": 70.01, "Ta": 23.09}, "method": "One cell of this glass, which learned potentials quenched from the melt and DFT then relaxed. One cell's values scatter about the glass's. Springs kept the hot anions from pairing. So fast a quench leaves more disorder than a real glass has, and the composition may really crystallise or unmix. VASP then calculated the cells in r²SCAN+rVV10 at one k-point, without spin. A cell counts as relaxed if no force is over 0.15 eV/Å. A learned potential proposes how the ions follow a strain or a field, and directions in which it slides are pinned. That can leave one cell's modulus a fifth too high. The moduli are Voigt's averages, an upper bound. Neighbours are counted within 1.32 times the cation's usual distance to its three nearest anions, and their means are over the cations. The mean bond length averages each kind of bond's median. The formation energy is from the elements' crystals and molecules, whose runs had their own cutoff and k-meshes, with no correction. The electrons' responses are plain r²SCAN's. The spectrum is of independent electrons on a finer mesh, with the empty bands raised by HSE06's shift. Tauc's line is fitted where α is 30,000 to 200,000 per cm, and no gap is given where it ends well below the cells' lowest transitions. The index is at 633 nm, from ε∞ in a finite field, with that spectrum's dispersion.", "check_against_measurements": {"summary": "Against measurements on dense films and bulk glasses of oxides and oxynitrides, this method's mean error, and its root-mean-square error in a change, were: density 1% low and 5% (45 cases); Young's modulus 18% low and 21% (29 cases); index 1% high and 3% (34 cases); dielectric constant κ 3% low and 37% (76 cases); Tauc gap 13% low and 23% (31 cases, and 1 with no value). Over amorphous materials of all sorts, they were 1% high and 2% for 50 bond lengths, and 1% high and 13% for 53 coordination numbers. No formation energy or thermal conductivity was compared.", "properties": {"density": {"bar": "met", "least_change_taken_as_resolved": "12%"}, "Young's modulus": {"bar": "missed, with an error in a change of 21% (23% among films), against a bar of 11% and 64% for predicting no change", "least_change_taken_as_resolved": "26%"}, "refractive index": {"bar": "missed, with an error in a change of 4.1% among films, against a bar of 3.5% and 19% for predicting no change", "least_change_taken_as_resolved": "7%"}, "dielectric constant κ": {"bar": "missed, with an error in a change of 37% (45% among films), against a bar of 15% and 90% for predicting no change", "least_change_taken_as_resolved": "57%"}, "Tauc gap": {"bar": "missed, with an error in a change of 23%, against a bar of 9% and 39% for predicting no change", "least_change_taken_as_resolved": "26%"}, "mean bond length": {"bar": "missed, with an error in a change of 2.7% among films, against a bar of 2% and 22% for predicting no change", "least_change_taken_as_resolved": "4%"}, "mean coordination number": {"bar": "missed, with an error in a change of 13% (15% among films), against a bar of 10% and 69% for predicting no change", "least_change_taken_as_resolved": "17%"}}}, "atoms_in_the_cell": {"Bi": 3, "Ge": 4, "O": 70, "Ta": 23}, "density_g_per_cm3": 7.138, "youngs_modulus_gpa": 77.164, "mean_coordination": 5.5, "mean_bond_length_angstrom": 1.992, "formation_energy_ev_per_atom": -2.726, "static_dielectric_constant": 15.534, "refractive_index": 2.065, "tauc_gap_ev": 4.483, "bulk_modulus_gpa": 55.307, "shear_modulus_gpa": 30.44, "electronic_dielectric_constant": 4.089, "hse06_gap_between_levels_at_gamma_ev": 4.199, "failures": [], "structure_from_the_learned_potential": {"cubic_cell_side_angstrom": 11.385, "positions_angstrom": {"Bi": [[4.085, 8.8, 3.522], [1.399, 6.748, 11.115], [8.052, 8.821, 1.285]], "Ge": [[1.628, 3.69, 8.928], [9.435, 5.035, 10.567], [10.48, 6.748, 2.51], [9.871, 8.682, 4.872]], "O": [[0.874, 3.009, 1.229], [2.685, 1.941, 3.021], [1.277, 3.076, 5.478], [9.977, 9.785, 0.4], [3.271, 0.524, 7.43], [10.644, 9.879, 5.827], [10.081, 6.595, 10.051], [0.642, 0.254, 1.846], [7.603, 3.13, 4.632], [3.024, 4.465, 4.133], [5.752, 9.734, 5.153], [10.385, 5.826, 7.514], [5.977, 4.388, 7.946], [9.783, 5.646, 3.751], [5.589, 2.558, 2.971], [4.574, 9.06, 10.393], [6.055, 7.496, 1.869], [0.865, 11.05, 7.305], [5.257, 6.251, 10.342], [0.453, 5.723, 5.294], [5.74, 1.615, 8.594], [1.833, 0.824, 10.871], [10.118, 4.328, 0.619], [10.126, 3.563, 6.18], [6.906, 8.344, 10.85], [1.305, 4.676, 10.275], [11.378, 11.057, 9.51], [5.905, 3.42, 10.49], [10.625, 2.606, 3.332], [9.144, 7.089, 1.428], [5.211, 3.92, 5.372], [0.829, 0.469, 4.557], [8.439, 2.315, 1.805], [7.944, 5.273, 6.035], [5.624, 10.465, 7.759], [1.951, 9.31, 3.153], [3.149, 6.557, 6.017], [6.286, 0.685, 6.076], [2.169, 4.54, 7.52], [1.529, 9.662, 0.178], [2.734, 10.388, 9.378], [9.431, 7.414, 6.015], [3.329, 6.804, 0.683], [7.899, 6.002, 8.718], [9.591, 3.757, 9.311], [10.383, 1.281, 0.166], [10.817, 8.172, 3.521], [0.452, 2.394, 8.499], [4.014, 1.558, 5.346], [3.143, 0.077, 1.561], [8.368, 9.254, 4.151], [4.219, 9.265, 1.367], [8.656, 0.79, 4.371], [7.759, 8.399, 8.19], [0.532, 6.31, 1.686], [10.261, 8.922, 8.339], [5.16, 7.823, 8.085], [7.896, 2.469, 7.34], [10.438, 1.17, 6.527], [2.254, 7.546, 8.727], [3.689, 10.82, 4.23], [4.605, 0.451, 10.825], [6.596, 0.079, 3.273], [7.239, 10.784, 9.508], [3.66, 2.879, 0.307], [2.947, 2.445, 9.111], [7.788, 5.063, 11.071], [3.364, 9.46, 6.469], [8.35, 10.726, 6.744], [9.225, 0.805, 8.606]], "Ta": [[6.323, 9.094, 9.088], [10.351, 2.659, 1.398], [4.434, 11.132, 6.131], [11.351, 10.906, 0.053], [4.642, 2.132, 10.041], [1.841, 0.459, 8.705], [3.429, 7.84, 7.409], [4.118, 2.85, 4.083], [6.485, 5.081, 9.671], [11.259, 2.021, 4.998], [9.861, 5.465, 5.645], [9.827, 2.512, 7.915], [4.988, 7.624, 0.373], [3.32, 10.357, 11.272], [7.166, 0.49, 7.946], [7.432, 1.853, 3.287], [1.959, 11.132, 3.196], [10.389, 10.656, 7.578], [6.818, 3.829, 6.289], [2.07, 4.983, 5.678], [7.384, 10.726, 4.885], [9.355, 7.192, 8.313], [2.335, 1.902, 1.077]]}}, "structure_relaxed_by_dft": {"cubic_cell_side_angstrom": 11.298, "positions_angstrom": {"Bi": [[4.131, 8.67, 3.524], [1.333, 6.77, 10.987], [7.945, 8.782, 1.313]], "Ge": [[1.643, 3.716, 8.841], [9.33, 5.027, 10.559], [10.373, 6.648, 2.467], [9.834, 8.584, 4.836]], "O": [[0.887, 3.034, 1.185], [2.663, 1.958, 3.005], [1.296, 3.053, 5.453], [9.876, 9.718, 0.404], [3.286, 0.583, 7.341], [10.63, 9.765, 5.785], [10.024, 6.557, 10.005], [0.596, 0.302, 1.819], [7.49, 3.039, 4.633], [2.963, 4.502, 3.997], [5.721, 9.647, 5.038], [10.321, 5.725, 7.473], [5.863, 4.302, 7.933], [9.651, 5.556, 3.707], [5.542, 2.626, 2.86], [4.523, 8.94, 10.312], [5.956, 7.473, 1.972], [0.91, 11.003, 7.207], [5.125, 6.12, 10.314], [0.413, 5.696, 5.224], [5.666, 1.558, 8.491], [1.848, 0.816, 10.776], [10.011, 4.324, 0.705], [10.037, 3.507, 6.145], [6.834, 8.203, 10.794], [1.276, 4.691, 10.186], [0.04, 10.97, 9.405], [6.005, 3.297, 10.446], [10.555, 2.594, 3.314], [9.025, 7.031, 1.412], [5.123, 4.007, 5.31], [0.803, 0.445, 4.513], [8.379, 2.243, 1.731], [7.841, 5.222, 6.031], [5.605, 10.342, 7.658], [1.931, 9.191, 3.116], [3.089, 6.579, 5.905], [6.285, 0.668, 6.018], [2.228, 4.556, 7.441], [1.52, 9.585, 0.158], [2.777, 10.32, 9.271], [9.347, 7.333, 5.989], [3.252, 6.792, 0.724], [7.842, 5.913, 8.68], [9.472, 3.724, 9.319], [10.324, 1.306, 0.062], [10.764, 8.061, 3.484], [0.457, 2.412, 8.415], [4.095, 1.586, 5.253], [3.097, 0.082, 1.559], [8.334, 9.157, 4.099], [4.235, 9.234, 1.364], [8.626, 0.771, 4.287], [7.696, 8.308, 8.114], [0.511, 6.226, 1.637], [10.197, 8.839, 8.298], [5.086, 7.703, 8.032], [7.826, 2.434, 7.326], [10.323, 1.141, 6.502], [2.148, 7.501, 8.651], [3.636, 10.74, 4.202], [4.633, 0.446, 10.793], [6.533, 0.082, 3.215], [7.155, 10.671, 9.476], [3.663, 2.909, 0.295], [2.945, 2.452, 9.048], [7.686, 5.104, 11.08], [3.336, 9.421, 6.427], [8.32, 10.612, 6.69], [9.162, 0.77, 8.585]], "Ta": [[6.252, 8.984, 9.021], [10.296, 2.617, 1.379], [4.417, 11.07, 6.053], [11.258, 10.832, 0.052], [4.65, 2.117, 9.982], [1.863, 0.495, 8.628], [3.354, 7.798, 7.355], [4.093, 2.905, 4.005], [6.422, 5.02, 9.64], [11.17, 1.995, 4.98], [9.756, 5.39, 5.599], [9.743, 2.496, 7.908], [4.933, 7.535, 0.412], [3.316, 10.286, 11.181], [7.134, 0.465, 7.906], [7.337, 1.837, 3.203], [1.945, 11.0, 3.169], [10.357, 10.572, 7.532], [6.711, 3.786, 6.263], [2.047, 4.971, 5.583], [7.384, 10.65, 4.848], [9.294, 7.118, 8.247], [2.34, 1.919, 1.07]]}}, "run_times": ["melt and quench on the learned potential PET-MAD-S 1.6 (with VASP's single points, to correct its pressure), 6 runs (100 atoms): 6,900 to 13,966 s each on 4 vCPUs (AMD EPYC).", "r²SCAN+rVV10 relaxation in VASP, 6 runs (100 atoms): 484 to 2,415 s each on 16 vCPUs (AMD EPYC, Intel Xeon).", "r²SCAN response to a field in VASP, 4 runs (100 atoms): 1,227 to 3,247 s each on 16 vCPUs (AMD EPYC, Intel Xeon).", "r²SCAN response to a field in VASP (again, by damped steps, as the Born charges had missed their sum rule), 4 runs (100 atoms): 2,726 to 4,294 s each on 16 vCPUs (AMD EPYC, Intel Xeon).", "r²SCAN+rVV10 force constants in VASP, 4 runs (100 atoms): 1,037 to 1,305 s each on 16 vCPUs (AMD EPYC, Intel Xeon).", "r²SCAN+rVV10 elastic constants in VASP, 6 runs (100 atoms): 1,470 to 1,973 s each on 16 vCPUs (AMD EPYC, Intel Xeon).", "HSE06 levels in VASP, 4 runs (100 atoms): 223 to 503 s each on 16 vCPUs (AMD EPYC).", "r²SCAN optical spectrum in VASP, 4 runs (100 atoms): 553 to 1,325 s each on 16 vCPUs (AMD EPYC, Intel Xeon)."]}